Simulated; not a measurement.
{"formula": "MgIn2Bi2", "space_group": "Cm", "property": "Bader charges", "method": {"name": "r²SCAN+rVV10, with Bader's analysis of the density", "program": "our DFT code", "known_error": "In our tests on over 100 crystals, our DFT code's and VASP's mean charges of an element differed by 0.01 e in the median, and by about 0.3 e at most, in perchlorates, where our DFT code's match a calculation with all the electrons."}, "notes": ["Sites are numbered by element in the order of the structure's list, and are given only where an element's atoms differ by 0.05 e or more.", "A Bader charge is not an oxidation state: in a salt it's usually smaller, and in an alloy it also counts how the atoms share the space.", "Our own script averages the atoms' charges, and gives any maximum of the density on a bond between two like atoms of a non-metal or metalloid to those atoms.", "Electrons between the atoms, as in an electride, count as an atom's unless the density has a maximum there.", "The values leave out spin–orbit coupling."], "caution": "The crystal's structure or ground state is in some doubt; see the notes after the results.", "values": {"mean_charges_e": {"Mg": 1.46, "In": 0.2, "Bi": -0.93}, "charges_of_unlike_sites_e": {"Bi1": -1.18, "Bi2": -0.69}, "mean_basin_volumes_Å3": {"Mg": 9.1, "In": 27.5, "Bi": 43.8}}, "structure": {"cell": {"a": 8.807, "b": 4.669, "c": 8.296, "beta": 117.19}, "sites": [["Mg", "2a", 0, 0, 0], ["In", "2a", 0.0601, 0, 0.4376], ["In", "2a", 0.4781, 0, 0.6401], ["Bi", "2a", 0.2625, 0, 0.8664], ["Bi", "2a", 0.6736, 0, 0.2781]], "relaxed_in": "r²SCAN+rVV10", "starting_structure": "a calculated one from the Alexandria database"}, "ground_state": {"method": "r²SCAN+rVV10", "program": "our DFT code", "energy_above_hull_meV_per_atom": 86, "magnetic_order": "none"}, "notes_on_the_results": {"notes": ["The remaining notes are on the crystal's structure and ground state.", "The crystal's relaxation moved far from the starting structure."]}, "run_times": {"this_property": ["Our DFT code, r²SCAN+rVV10 single point with Bader charges (5 atoms, 576 k-points): 13 s on 16 vCPUs (AMD EPYC)."]}}